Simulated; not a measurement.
{"series": "one dangling bond's passivants (at H156, a dangling bond on Ga, backed by three N) in a stack of SiO₂ on the polar faces of GaN, by the passivant", "what_changes": "the passivant", "about": "These values are gathered from the members' own records, and the series may have further members that aren't given here. A pair of members is compared in the methods that have both. The methods disagree on it if two put it in opposite orders, each by more than any stated margin, and it's otherwise too close to tell if one is within that margin. Signs are counted likewise. A percentage is null where the mean size is within the margin. Agreement between methods doesn't show that they're right.", "quantities": [{"quantity": "the binding energy against the free atoms or radicals, in eV, with the Fermi level at mid-gap in GaN", "methods_and_checks": ["Plane-wave PAW DFT, with waves that fade out about a cutoff of 510 eV and end at 561, the one k-point (¼, ¼, ¼) and 0.01 eV of Gaussian smearing. The meta-GGA r²SCAN and the screened hybrid HSE06 each relaxed all the atoms, at a fixed lattice. The learned potential PET-MAD proposed the forms. Each defect is in its lowest held charge, and a group such as OH is whole unless a note says otherwise. A layer's band edges are calculated apart, in the same functional on a k-mesh, and lined up by the potential at its inner atoms. They are the bulk material's, and lack a thin layer's confinement, though a monolayer's are those of the lone sheet. A crystal's have r²SCAN's shift from spin–orbit coupling, which nothing else has, and a glass's lie in the tails of its bands. Against 10 measured activation energies of H₂'s reaction with dangling bonds and of the H's loss, with zero-point terms, HSE06 was 0.35 eV off on average (16% of their size). That missed our marks, but beat predicting no change between like cases. The others' mean misses were: HISS 0.36 eV (17%), r²SCAN 0.39 eV (18%). At the Si and Ge of a channel, its barriers counted from H₂ in the gas were on average 0.33 eV too low (21%), and its energies to free an H atom 0.48 eV too high (18%). Some of the measured barriers count from H₂ dissolved in the oxide, which could move that first error by 0.1 eV (6%) either way. Those are all in Si, SiGe, SiC or SiO₂, and no other material's, passivant's or step's energy was checked. r²SCAN's anharmonic X–H stretches were on average 2.6% from 12 measured ones, some of them on free surfaces. That failed our check, as it did no better between like cases than predicting no change. Against 10 measured levels of dangling bonds at Si and SiC under SiO₂, HSE06 was 0.58 eV off on average (28% of the gap). That failed our check, as it did no better between like cases than predicting no change. On Si its +1/0 levels were on average 0.31 eV too low (28%), and its 0/−1 levels 0.13 eV too high (12%). On SiC those of a C adatom over a second-layer C, which may not be the measured centre, were 2.01 eV too high (62%). On the hollow site, which was tried afterwards, its +1/0 level was 0.43 eV too low (13%), and its 0/−1 level 0.92 eV too high (28%). Against 46 measured levels of main-group defects in bulk crystals, placed in the middle of such stacks' channels, HSE06 gave a value for 43, and was 0.13 eV off on average (7% of the gap). That missed our marks, but beat predicting no change between like cases. Against 24 measured levels of transition metals placed likewise, HSE06 was 0.18 eV off on average (13% of the gap). That passed our check. Against 9 measured levels in insulators, which are less surely assigned, HSE06 gave a value for 7, and was 0.54 eV off on average (8% of the insulator's calculated gap), mostly too low. That missed our marks, but beat predicting no change between like cases. Against 36 measured valence offsets at insulators, HSE06 was 0.73 eV off on average (36% of their size), mostly too low. That missed our marks, but beat predicting no change between like cases. HSE06's isotropic hyperfine couplings were a median of 22% from 9 measured ones. That missed our marks, but beat predicting no change between like cases. For SiO₂ on the polar faces of GaN, the HSE06 barrier for holes from GaN into amorphous SiO₂, at its (0001) face, is 1.16 eV (53%) under the median of 4 laboratories' measurements, which span 1.4 eV. For SiO₂ on the polar faces of GaN, the HSE06 barrier for holes from GaN into amorphous SiO₂, at its (000-1) face, is 1.60 eV (60%) under the median of 2 laboratories' measurements, which span 1.1 eV. For SiO₂ on the polar faces of GaN, the HSE06 barrier for electrons from GaN into amorphous SiO₂, at its (0001) face, is 0.31 eV (11%) over one laboratory's measurement. For SiO₂ on the polar faces of GaN, the HSE06 barrier for electrons from GaN into amorphous SiO₂, at its (000-1) face, is 1.10 eV (52%) over one laboratory's measurement."], "members": [{"member": "Cl", "note": "At mid-gap HSE06 has the charge +1 when bare, and 0 with the passivant. The stack was built round an H atom at this site, so a larger passivant may have less room than one that was there as the insulator grew. In HSE06 the passivant isn't only a cap, as it also bonds to other atoms: in charge +2, N122; in charge +1, Ga136. Such a charge's energies aren't those of one bond. In HSE06's charge 0 the passivant has left the defect's own atoms, and bonds to Ga136 and Ga137. In HSE06's charge −1 the passivant has left the defect's own atoms, and bonds to Ga136 and Ga137. In HSE06's charge −2 the passivant has left the defect's own atoms, and bonds to Ga136. With the passivant: In HSE06's charge 0, −1 and −2 every held start rebonded, so that the defect left the site at which it was made, or spread into the glass. A level to a charge that stayed includes that rearrangement, which needn't be undone when the carrier returns.", "HSE06": 2.43, "HISS": 2.5, "r²SCAN": 2.86}, {"member": "F", "note": "At mid-gap HSE06 has the charge +1 when bare, and 0 with the passivant. The stack was built round an H atom at this site, so a larger passivant may have less room than one that was there as the insulator grew.", "HSE06": 3.96, "HISS": 4.09, "r²SCAN": 4.43}, {"member": "H", "note": "At mid-gap HSE06 has the charge +1 when bare, and 0 with the passivant. At the valence edge the capped site is only metastable, as HSE06 puts it 2.60 eV over the bare defect and a separate proton. The energies given are the capped site's, and no form with the H as a proton beside the bare defect is counted.", "HSE06": 1.96, "HISS": 2.04, "r²SCAN": 2.28}, {"member": "NH₂", "note": "At mid-gap HSE06 has the charge +1 when bare, and 0 with the passivant. The stack was built round an H atom at this site, so a larger passivant may have less room than one that was there as the insulator grew. In HSE06 the passivant isn't only a cap, as it also bonds to other atoms: in charge +2, N122; in charge +1 and 0, Ga136. Such a charge's energies aren't those of one bond.", "HSE06": 2.41, "HISS": 2.48, "r²SCAN": 2.73}, {"member": "O", "note": "At mid-gap HSE06 has the charge +1 when bare, and −1 with the passivant. The stack was built round an H atom at this site, so a larger passivant may have less room than one that was there as the insulator grew. In HSE06 the passivant isn't only a cap, as it also bonds to other atoms: in charge +1, N122; in charge 0, Ga136; in charge −1, Ga136 and Ga137. Such a charge's energies aren't those of one bond. With the passivant: In r²SCAN charge +1 lies 0.49 eV lower, by its relaxation alone, once the defect has moved to a site nearby, which isn't counted here.", "HSE06": 3.39, "HISS": 3.29, "r²SCAN": 4.09}, {"member": "OH", "note": "At mid-gap HSE06 has the charge +1 when bare, and 0 with the passivant. The stack was built round an H atom at this site, so a larger passivant may have less room than one that was there as the insulator grew. In HSE06 the passivant isn't only a cap, as it also bonds to other atoms: in charge +2, N122; in charge +1, Ga136; in charge 0, Ga136 and Ga137. Such a charge's energies aren't those of one bond.", "HSE06": 3.19, "HISS": 3.22, "r²SCAN": 3.61}, {"member": "SH", "note": "At mid-gap HSE06 has the charge +1 when bare, and 0 with the passivant. The stack was built round an H atom at this site, so a larger passivant may have less room than one that was there as the insulator grew. In HSE06 the passivant isn't only a cap, as it also bonds to other atoms: in charge +2, N122; in charge +1 and 0, Ga136. Such a charge's energies aren't those of one bond. With the passivant: In r²SCAN charge +1 lies 0.97 eV lower, by its relaxation alone, once the defect has moved to a site nearby, which isn't counted here. With the passivant: In r²SCAN charge 0 lies 0.15 eV lower, by its relaxation alone, once the defect has moved to a site nearby, which isn't counted here.", "HSE06": 1.45, "HISS": 1.58, "r²SCAN": 1.86}], "agreement": {"margin": 0.05, "all methods": {"on_each_member's_sign": {"agree": 7, "disagree": 0}, "on_each_pair's_order": {"agree": 20, "disagree": 0, "too_close_to_tell": 1}}, "HISS against HSE06": {"on_each_member's_sign": {"agree": 7, "disagree": 0}, "on_each_pair's_order": {"agree": 20, "disagree": 0, "too_close_to_tell": 1}, "mean_difference": 0.0586, "mean_absolute_difference_as_percent_of_the_mean_size": 3.2, "mean_absolute_difference_in_changes_between_members_as_percent_of_their_mean_size": 8.1}, "r²SCAN against HSE06": {"on_each_member's_sign": {"agree": 7, "disagree": 0}, "on_each_pair's_order": {"agree": 20, "disagree": 0, "too_close_to_tell": 1}, "mean_difference": 0.439, "mean_absolute_difference_as_percent_of_the_mean_size": 16.3, "mean_absolute_difference_in_changes_between_members_as_percent_of_their_mean_size": 13.1}}}, {"quantity": "the energy that passivation takes up, in eV, with atoms exchanged with their elements and the Fermi level at mid-gap in GaN", "methods_and_checks": ["Plane-wave PAW DFT, with waves that fade out about a cutoff of 510 eV and end at 561, the one k-point (¼, ¼, ¼) and 0.01 eV of Gaussian smearing. The meta-GGA r²SCAN and the screened hybrid HSE06 each relaxed all the atoms, at a fixed lattice. The learned potential PET-MAD proposed the forms. Each defect is in its lowest held charge, and a group such as OH is whole unless a note says otherwise. A layer's band edges are calculated apart, in the same functional on a k-mesh, and lined up by the potential at its inner atoms. They are the bulk material's, and lack a thin layer's confinement, though a monolayer's are those of the lone sheet. A crystal's have r²SCAN's shift from spin–orbit coupling, which nothing else has, and a glass's lie in the tails of its bands. Against 10 measured activation energies of H₂'s reaction with dangling bonds and of the H's loss, with zero-point terms, HSE06 was 0.35 eV off on average (16% of their size). That missed our marks, but beat predicting no change between like cases. The others' mean misses were: HISS 0.36 eV (17%), r²SCAN 0.39 eV (18%). At the Si and Ge of a channel, its barriers counted from H₂ in the gas were on average 0.33 eV too low (21%), and its energies to free an H atom 0.48 eV too high (18%). Some of the measured barriers count from H₂ dissolved in the oxide, which could move that first error by 0.1 eV (6%) either way. Those are all in Si, SiGe, SiC or SiO₂, and no other material's, passivant's or step's energy was checked. r²SCAN's anharmonic X–H stretches were on average 2.6% from 12 measured ones, some of them on free surfaces. That failed our check, as it did no better between like cases than predicting no change. Against 10 measured levels of dangling bonds at Si and SiC under SiO₂, HSE06 was 0.58 eV off on average (28% of the gap). That failed our check, as it did no better between like cases than predicting no change. On Si its +1/0 levels were on average 0.31 eV too low (28%), and its 0/−1 levels 0.13 eV too high (12%). On SiC those of a C adatom over a second-layer C, which may not be the measured centre, were 2.01 eV too high (62%). On the hollow site, which was tried afterwards, its +1/0 level was 0.43 eV too low (13%), and its 0/−1 level 0.92 eV too high (28%). Against 46 measured levels of main-group defects in bulk crystals, placed in the middle of such stacks' channels, HSE06 gave a value for 43, and was 0.13 eV off on average (7% of the gap). That missed our marks, but beat predicting no change between like cases. Against 24 measured levels of transition metals placed likewise, HSE06 was 0.18 eV off on average (13% of the gap). That passed our check. Against 9 measured levels in insulators, which are less surely assigned, HSE06 gave a value for 7, and was 0.54 eV off on average (8% of the insulator's calculated gap), mostly too low. That missed our marks, but beat predicting no change between like cases. Against 36 measured valence offsets at insulators, HSE06 was 0.73 eV off on average (36% of their size), mostly too low. That missed our marks, but beat predicting no change between like cases. HSE06's isotropic hyperfine couplings were a median of 22% from 9 measured ones. That missed our marks, but beat predicting no change between like cases. For SiO₂ on the polar faces of GaN, the HSE06 barrier for holes from GaN into amorphous SiO₂, at its (0001) face, is 1.16 eV (53%) under the median of 4 laboratories' measurements, which span 1.4 eV. For SiO₂ on the polar faces of GaN, the HSE06 barrier for holes from GaN into amorphous SiO₂, at its (000-1) face, is 1.60 eV (60%) under the median of 2 laboratories' measurements, which span 1.1 eV. For SiO₂ on the polar faces of GaN, the HSE06 barrier for electrons from GaN into amorphous SiO₂, at its (0001) face, is 0.31 eV (11%) over one laboratory's measurement. For SiO₂ on the polar faces of GaN, the HSE06 barrier for electrons from GaN into amorphous SiO₂, at its (000-1) face, is 1.10 eV (52%) over one laboratory's measurement."], "members": [{"member": "Cl", "note": "At mid-gap HSE06 has the charge +1 when bare, and 0 with the passivant. The stack was built round an H atom at this site, so a larger passivant may have less room than one that was there as the insulator grew. In HSE06 the passivant isn't only a cap, as it also bonds to other atoms: in charge +2, N122; in charge +1, Ga136. Such a charge's energies aren't those of one bond. In HSE06's charge 0 the passivant has left the defect's own atoms, and bonds to Ga136 and Ga137. In HSE06's charge −1 the passivant has left the defect's own atoms, and bonds to Ga136 and Ga137. In HSE06's charge −2 the passivant has left the defect's own atoms, and bonds to Ga136. With the passivant: In HSE06's charge 0, −1 and −2 every held start rebonded, so that the defect left the site at which it was made, or spread into the glass. A level to a charge that stayed includes that rearrangement, which needn't be undone when the carrier returns.", "HSE06": -1.12, "HISS": -1.29, "r²SCAN": -1.56}, {"member": "F", "note": "At mid-gap HSE06 has the charge +1 when bare, and 0 with the passivant. The stack was built round an H atom at this site, so a larger passivant may have less room than one that was there as the insulator grew.", "HSE06": -3.19, "HISS": -3.44, "r²SCAN": -3.57}, {"member": "Ge in place of the Ga", "note": "At mid-gap HSE06 has the charge +1 when bare, and +1 with the passivant. ", "HSE06": 1.24, "HISS": 1.38, "r²SCAN": 1.15}, {"member": "H", "note": "At mid-gap HSE06 has the charge +1 when bare, and 0 with the passivant. At the valence edge the capped site is only metastable, as HSE06 puts it 2.60 eV over the bare defect and a separate proton. The energies given are the capped site's, and no form with the H as a proton beside the bare defect is counted.", "HSE06": 0.3, "HISS": 0.22, "r²SCAN": 0.05}, {"member": "Mg in place of the Ga", "note": "At mid-gap HSE06 has the charge +1 when bare, and 0 with the passivant.", "HSE06": -0.57, "HISS": -0.69, "r²SCAN": -0.84}, {"member": "NH₂", "note": "At mid-gap HSE06 has the charge +1 when bare, and 0 with the passivant. The stack was built round an H atom at this site, so a larger passivant may have less room than one that was there as the insulator grew. In HSE06 the passivant isn't only a cap, as it also bonds to other atoms: in charge +2, N122; in charge +1 and 0, Ga136. Such a charge's energies aren't those of one bond.", "HSE06": -0.92, "HISS": -1.13, "r²SCAN": -1.25}, {"member": "O", "note": "At mid-gap HSE06 has the charge +1 when bare, and −1 with the passivant. The stack was built round an H atom at this site, so a larger passivant may have less room than one that was there as the insulator grew. In HSE06 the passivant isn't only a cap, as it also bonds to other atoms: in charge +1, N122; in charge 0, Ga136; in charge −1, Ga136 and Ga137. Such a charge's energies aren't those of one bond. With the passivant: In r²SCAN charge +1 lies 0.49 eV lower, by its relaxation alone, once the defect has moved to a site nearby, which isn't counted here.", "HSE06": -0.67, "HISS": -0.76, "r²SCAN": -1.26}, {"member": "OH", "note": "At mid-gap HSE06 has the charge +1 when bare, and 0 with the passivant. The stack was built round an H atom at this site, so a larger passivant may have less room than one that was there as the insulator grew. In HSE06 the passivant isn't only a cap, as it also bonds to other atoms: in charge +2, N122; in charge +1, Ga136; in charge 0, Ga136 and Ga137. Such a charge's energies aren't those of one bond.", "HSE06": -2.8, "HISS": -2.99, "r²SCAN": -3.16}, {"member": "SH", "note": "At mid-gap HSE06 has the charge +1 when bare, and 0 with the passivant. The stack was built round an H atom at this site, so a larger passivant may have less room than one that was there as the insulator grew. In HSE06 the passivant isn't only a cap, as it also bonds to other atoms: in charge +2, N122; in charge +1 and 0, Ga136. Such a charge's energies aren't those of one bond. With the passivant: In r²SCAN charge +1 lies 0.97 eV lower, by its relaxation alone, once the defect has moved to a site nearby, which isn't counted here. With the passivant: In r²SCAN charge 0 lies 0.15 eV lower, by its relaxation alone, once the defect has moved to a site nearby, which isn't counted here.", "HSE06": -0.1, "HISS": -0.34, "r²SCAN": -0.41}, {"member": "Si in place of the Ga", "note": "At mid-gap HSE06 has the charge +1 when bare, and +2 with the passivant.", "HSE06": -0.32, "HISS": -0.24, "r²SCAN": -0.2}, {"member": "Zn in place of the Ga", "note": "At mid-gap HSE06 has the charge +1 when bare, and 0 with the passivant.", "HSE06": 0.66, "HISS": 0.63, "r²SCAN": 0.52}], "agreement": {"margin": 0.05, "all methods": {"on_each_member's_sign": {"agree": 10, "disagree": 0, "too_close_to_tell": 1}, "on_each_pair's_order": {"agree": 53, "disagree": 1, "too_close_to_tell": 1}}, "HISS against HSE06": {"on_each_member's_sign": {"agree": 11, "disagree": 0}, "on_each_pair's_order": {"agree": 54, "disagree": 1}, "mean_difference": -0.105, "mean_absolute_difference_as_percent_of_the_mean_size": 13.5, "mean_absolute_difference_in_changes_between_members_as_percent_of_their_mean_size": 9.6}, "r²SCAN against HSE06": {"on_each_member's_sign": {"agree": 10, "disagree": 0, "too_close_to_tell": 1}, "on_each_pair's_order": {"agree": 53, "disagree": 1, "too_close_to_tell": 1}, "mean_difference": -0.276, "mean_absolute_difference_as_percent_of_the_mean_size": 27.6, "mean_absolute_difference_in_changes_between_members_as_percent_of_their_mean_size": 14.1}}}, {"quantity": "the level +2/+1 with the passivant, in eV over the valence edge of GaN", "methods_and_checks": ["Plane-wave PAW DFT, with waves that fade out about a cutoff of 510 eV and end at 561, the one k-point (¼, ¼, ¼) and 0.01 eV of Gaussian smearing. The meta-GGA r²SCAN and the screened hybrid HSE06 each relaxed all the atoms, at a fixed lattice. The learned potential PET-MAD proposed the forms. Each defect is in its lowest held charge, and a group such as OH is whole unless a note says otherwise. A layer's band edges are calculated apart, in the same functional on a k-mesh, and lined up by the potential at its inner atoms. They are the bulk material's, and lack a thin layer's confinement, though a monolayer's are those of the lone sheet. A crystal's have r²SCAN's shift from spin–orbit coupling, which nothing else has, and a glass's lie in the tails of its bands. Against 10 measured activation energies of H₂'s reaction with dangling bonds and of the H's loss, with zero-point terms, HSE06 was 0.35 eV off on average (16% of their size). That missed our marks, but beat predicting no change between like cases. The others' mean misses were: HISS 0.36 eV (17%), r²SCAN 0.39 eV (18%). At the Si and Ge of a channel, its barriers counted from H₂ in the gas were on average 0.33 eV too low (21%), and its energies to free an H atom 0.48 eV too high (18%). Some of the measured barriers count from H₂ dissolved in the oxide, which could move that first error by 0.1 eV (6%) either way. Those are all in Si, SiGe, SiC or SiO₂, and no other material's, passivant's or step's energy was checked. r²SCAN's anharmonic X–H stretches were on average 2.6% from 12 measured ones, some of them on free surfaces. That failed our check, as it did no better between like cases than predicting no change. Against 10 measured levels of dangling bonds at Si and SiC under SiO₂, HSE06 was 0.58 eV off on average (28% of the gap). That failed our check, as it did no better between like cases than predicting no change. On Si its +1/0 levels were on average 0.31 eV too low (28%), and its 0/−1 levels 0.13 eV too high (12%). On SiC those of a C adatom over a second-layer C, which may not be the measured centre, were 2.01 eV too high (62%). On the hollow site, which was tried afterwards, its +1/0 level was 0.43 eV too low (13%), and its 0/−1 level 0.92 eV too high (28%). Against 46 measured levels of main-group defects in bulk crystals, placed in the middle of such stacks' channels, HSE06 gave a value for 43, and was 0.13 eV off on average (7% of the gap). That missed our marks, but beat predicting no change between like cases. Against 24 measured levels of transition metals placed likewise, HSE06 was 0.18 eV off on average (13% of the gap). That passed our check. Against 9 measured levels in insulators, which are less surely assigned, HSE06 gave a value for 7, and was 0.54 eV off on average (8% of the insulator's calculated gap), mostly too low. That missed our marks, but beat predicting no change between like cases. Against 36 measured valence offsets at insulators, HSE06 was 0.73 eV off on average (36% of their size), mostly too low. That missed our marks, but beat predicting no change between like cases. HSE06's isotropic hyperfine couplings were a median of 22% from 9 measured ones. That missed our marks, but beat predicting no change between like cases. For SiO₂ on the polar faces of GaN, the HSE06 barrier for holes from GaN into amorphous SiO₂, at its (0001) face, is 1.16 eV (53%) under the median of 4 laboratories' measurements, which span 1.4 eV. For SiO₂ on the polar faces of GaN, the HSE06 barrier for holes from GaN into amorphous SiO₂, at its (000-1) face, is 1.60 eV (60%) under the median of 2 laboratories' measurements, which span 1.1 eV. For SiO₂ on the polar faces of GaN, the HSE06 barrier for electrons from GaN into amorphous SiO₂, at its (0001) face, is 0.31 eV (11%) over one laboratory's measurement. For SiO₂ on the polar faces of GaN, the HSE06 barrier for electrons from GaN into amorphous SiO₂, at its (000-1) face, is 1.10 eV (52%) over one laboratory's measurement."], "members": [{"member": "Cl", "note": "In HSE06 these two charges are never the lowest together. The stack was built round an H atom at this site, so a larger passivant may have less room than one that was there as the insulator grew. In HSE06 the passivant isn't only a cap, as it also bonds to other atoms: in charge +2, N122; in charge +1, Ga136. Such a charge's energies aren't those of one bond. In HSE06's charge 0 the passivant has left the defect's own atoms, and bonds to Ga136 and Ga137. In HSE06's charge −1 the passivant has left the defect's own atoms, and bonds to Ga136 and Ga137. In HSE06's charge −2 the passivant has left the defect's own atoms, and bonds to Ga136. With the passivant: In HSE06's charge 0, −1 and −2 every held start rebonded, so that the defect left the site at which it was made, or spread into the glass. A level to a charge that stayed includes that rearrangement, which needn't be undone when the carrier returns.", "HSE06": -0.02, "HISS": 0.13, "TASK": -0.88, "r²SCAN": -0.74}, {"member": "Ge in place of the Ga", "HSE06": 1.21, "HISS": 1.59, "TASK": 0.69, "r²SCAN": 0.57}, {"member": "NH₂", "note": "In HSE06 these two charges are never the lowest together. The stack was built round an H atom at this site, so a larger passivant may have less room than one that was there as the insulator grew. In HSE06 the passivant isn't only a cap, as it also bonds to other atoms: in charge +2, N122; in charge +1 and 0, Ga136. Such a charge's energies aren't those of one bond.", "HSE06": 1.12, "HISS": 1.45, "TASK": 0.2, "r²SCAN": 0.3}, {"member": "OH", "note": "In HSE06 these two charges are never the lowest together. The stack was built round an H atom at this site, so a larger passivant may have less room than one that was there as the insulator grew. In HSE06 the passivant isn't only a cap, as it also bonds to other atoms: in charge +2, N122; in charge +1, Ga136; in charge 0, Ga136 and Ga137. Such a charge's energies aren't those of one bond.", "HSE06": 0.0, "HISS": 0.22, "TASK": -0.94, "r²SCAN": -0.79}, {"member": "SH", "note": "In HSE06 these two charges are never the lowest together. The stack was built round an H atom at this site, so a larger passivant may have less room than one that was there as the insulator grew. In HSE06 the passivant isn't only a cap, as it also bonds to other atoms: in charge +2, N122; in charge +1 and 0, Ga136. Such a charge's energies aren't those of one bond. With the passivant: In r²SCAN charge +1 lies 0.97 eV lower, by its relaxation alone, once the defect has moved to a site nearby, which isn't counted here. With the passivant: In r²SCAN charge 0 lies 0.15 eV lower, by its relaxation alone, once the defect has moved to a site nearby, which isn't counted here.", "HSE06": 1.02, "HISS": 1.43, "TASK": 0.28, "r²SCAN": 0.27}, {"member": "Si in place of the Ga", "HSE06": 1.92, "HISS": 2.32, "TASK": 1.48, "r²SCAN": 1.26}], "agreement": {"margin": 0.05, "HISS against HSE06": {"on_each_member's_sign": {"agree": 4, "disagree": 0, "too_close_to_tell": 2}, "on_each_pair's_order": {"agree": 13, "disagree": 0, "too_close_to_tell": 2}, "mean_difference": 0.315, "mean_absolute_difference_as_percent_of_the_mean_size": 35.7, "mean_absolute_difference_in_changes_between_members_as_percent_of_their_mean_size": 14.1}, "TASK against HSE06": {"on_each_member's_sign": {"agree": 4, "disagree": 0, "too_close_to_tell": 2}, "on_each_pair's_order": {"agree": 13, "disagree": 1, "too_close_to_tell": 1}, "mean_difference": -0.737, "mean_absolute_difference_as_percent_of_the_mean_size": 83.6, "mean_absolute_difference_in_changes_between_members_as_percent_of_their_mean_size": 28.4}, "r²SCAN against HSE06": {"on_each_member's_sign": {"agree": 4, "disagree": 0, "too_close_to_tell": 2}, "on_each_pair's_order": {"agree": 13, "disagree": 0, "too_close_to_tell": 2}, "mean_difference": -0.73, "mean_absolute_difference_as_percent_of_the_mean_size": 82.8, "mean_absolute_difference_in_changes_between_members_as_percent_of_their_mean_size": 9.8}}}, {"quantity": "the level +2/0 with the passivant, in eV over the valence edge of GaN", "methods_and_checks": ["Plane-wave PAW DFT, with waves that fade out about a cutoff of 510 eV and end at 561, the one k-point (¼, ¼, ¼) and 0.01 eV of Gaussian smearing. The meta-GGA r²SCAN and the screened hybrid HSE06 each relaxed all the atoms, at a fixed lattice. The learned potential PET-MAD proposed the forms. Each defect is in its lowest held charge, and a group such as OH is whole unless a note says otherwise. A layer's band edges are calculated apart, in the same functional on a k-mesh, and lined up by the potential at its inner atoms. They are the bulk material's, and lack a thin layer's confinement, though a monolayer's are those of the lone sheet. A crystal's have r²SCAN's shift from spin–orbit coupling, which nothing else has, and a glass's lie in the tails of its bands. Against 10 measured activation energies of H₂'s reaction with dangling bonds and of the H's loss, with zero-point terms, HSE06 was 0.35 eV off on average (16% of their size). That missed our marks, but beat predicting no change between like cases. The others' mean misses were: HISS 0.36 eV (17%), r²SCAN 0.39 eV (18%). At the Si and Ge of a channel, its barriers counted from H₂ in the gas were on average 0.33 eV too low (21%), and its energies to free an H atom 0.48 eV too high (18%). Some of the measured barriers count from H₂ dissolved in the oxide, which could move that first error by 0.1 eV (6%) either way. Those are all in Si, SiGe, SiC or SiO₂, and no other material's, passivant's or step's energy was checked. r²SCAN's anharmonic X–H stretches were on average 2.6% from 12 measured ones, some of them on free surfaces. That failed our check, as it did no better between like cases than predicting no change. Against 10 measured levels of dangling bonds at Si and SiC under SiO₂, HSE06 was 0.58 eV off on average (28% of the gap). That failed our check, as it did no better between like cases than predicting no change. On Si its +1/0 levels were on average 0.31 eV too low (28%), and its 0/−1 levels 0.13 eV too high (12%). On SiC those of a C adatom over a second-layer C, which may not be the measured centre, were 2.01 eV too high (62%). On the hollow site, which was tried afterwards, its +1/0 level was 0.43 eV too low (13%), and its 0/−1 level 0.92 eV too high (28%). Against 46 measured levels of main-group defects in bulk crystals, placed in the middle of such stacks' channels, HSE06 gave a value for 43, and was 0.13 eV off on average (7% of the gap). That missed our marks, but beat predicting no change between like cases. Against 24 measured levels of transition metals placed likewise, HSE06 was 0.18 eV off on average (13% of the gap). That passed our check. Against 9 measured levels in insulators, which are less surely assigned, HSE06 gave a value for 7, and was 0.54 eV off on average (8% of the insulator's calculated gap), mostly too low. That missed our marks, but beat predicting no change between like cases. Against 36 measured valence offsets at insulators, HSE06 was 0.73 eV off on average (36% of their size), mostly too low. That missed our marks, but beat predicting no change between like cases. HSE06's isotropic hyperfine couplings were a median of 22% from 9 measured ones. That missed our marks, but beat predicting no change between like cases. For SiO₂ on the polar faces of GaN, the HSE06 barrier for holes from GaN into amorphous SiO₂, at its (0001) face, is 1.16 eV (53%) under the median of 4 laboratories' measurements, which span 1.4 eV. For SiO₂ on the polar faces of GaN, the HSE06 barrier for holes from GaN into amorphous SiO₂, at its (000-1) face, is 1.60 eV (60%) under the median of 2 laboratories' measurements, which span 1.1 eV. For SiO₂ on the polar faces of GaN, the HSE06 barrier for electrons from GaN into amorphous SiO₂, at its (0001) face, is 0.31 eV (11%) over one laboratory's measurement. For SiO₂ on the polar faces of GaN, the HSE06 barrier for electrons from GaN into amorphous SiO₂, at its (000-1) face, is 1.10 eV (52%) over one laboratory's measurement."], "members": [{"member": "Cl", "note": "The stack was built round an H atom at this site, so a larger passivant may have less room than one that was there as the insulator grew. In HSE06 the passivant isn't only a cap, as it also bonds to other atoms: in charge +2, N122; in charge +1, Ga136. Such a charge's energies aren't those of one bond. In HSE06's charge 0 the passivant has left the defect's own atoms, and bonds to Ga136 and Ga137. In HSE06's charge −1 the passivant has left the defect's own atoms, and bonds to Ga136 and Ga137. In HSE06's charge −2 the passivant has left the defect's own atoms, and bonds to Ga136. With the passivant: In HSE06's charge 0, −1 and −2 every held start rebonded, so that the defect left the site at which it was made, or spread into the glass. A level to a charge that stayed includes that rearrangement, which needn't be undone when the carrier returns.", "HSE06": -0.05, "HISS": 0.26, "TASK": -0.81, "r²SCAN": -0.63}, {"member": "NH₂", "note": "The stack was built round an H atom at this site, so a larger passivant may have less room than one that was there as the insulator grew. In HSE06 the passivant isn't only a cap, as it also bonds to other atoms: in charge +2, N122; in charge +1 and 0, Ga136. Such a charge's energies aren't those of one bond.", "HSE06": 0.67, "HISS": 1.05, "TASK": -0.11, "r²SCAN": 0.03}, {"member": "OH", "note": "The stack was built round an H atom at this site, so a larger passivant may have less room than one that was there as the insulator grew. In HSE06 the passivant isn't only a cap, as it also bonds to other atoms: in charge +2, N122; in charge +1, Ga136; in charge 0, Ga136 and Ga137. Such a charge's energies aren't those of one bond.", "HSE06": -0.01, "HISS": 0.35, "TASK": -0.78, "r²SCAN": -0.64}, {"member": "SH", "note": "The stack was built round an H atom at this site, so a larger passivant may have less room than one that was there as the insulator grew. In HSE06 the passivant isn't only a cap, as it also bonds to other atoms: in charge +2, N122; in charge +1 and 0, Ga136. Such a charge's energies aren't those of one bond. With the passivant: In r²SCAN charge +1 lies 0.97 eV lower, by its relaxation alone, once the defect has moved to a site nearby, which isn't counted here. With the passivant: In r²SCAN charge 0 lies 0.15 eV lower, by its relaxation alone, once the defect has moved to a site nearby, which isn't counted here.", "HSE06": 0.62, "HISS": 0.94, "TASK": -0.18, "r²SCAN": 0.03}], "agreement": {"margin": 0.05, "HISS against HSE06": {"on_each_member's_sign": {"agree": 2, "disagree": 0, "too_close_to_tell": 2}, "on_each_pair's_order": {"agree": 4, "disagree": 0, "too_close_to_tell": 2}, "mean_difference": 0.342, "mean_absolute_difference_as_percent_of_the_mean_size": 101.5, "mean_absolute_difference_in_changes_between_members_as_percent_of_their_mean_size": 9.0}, "TASK against HSE06": {"on_each_member's_sign": {"agree": 0, "disagree": 2, "too_close_to_tell": 2}, "on_each_pair's_order": {"agree": 4, "disagree": 0, "too_close_to_tell": 2}, "mean_difference": -0.778, "mean_absolute_difference_as_percent_of_the_mean_size": 230.4, "mean_absolute_difference_in_changes_between_members_as_percent_of_their_mean_size": 4.7}, "r²SCAN against HSE06": {"on_each_member's_sign": {"agree": 0, "disagree": 0, "too_close_to_tell": 4}, "on_each_pair's_order": {"agree": 4, "disagree": 0, "too_close_to_tell": 2}, "mean_difference": -0.61, "mean_absolute_difference_as_percent_of_the_mean_size": 180.7, "mean_absolute_difference_in_changes_between_members_as_percent_of_their_mean_size": 7.9}}}, {"quantity": "the level +1/0 with the passivant, in eV over the valence edge of GaN", "methods_and_checks": ["Plane-wave PAW DFT, with waves that fade out about a cutoff of 510 eV and end at 561, the one k-point (¼, ¼, ¼) and 0.01 eV of Gaussian smearing. The meta-GGA r²SCAN and the screened hybrid HSE06 each relaxed all the atoms, at a fixed lattice. The learned potential PET-MAD proposed the forms. Each defect is in its lowest held charge, and a group such as OH is whole unless a note says otherwise. A layer's band edges are calculated apart, in the same functional on a k-mesh, and lined up by the potential at its inner atoms. They are the bulk material's, and lack a thin layer's confinement, though a monolayer's are those of the lone sheet. A crystal's have r²SCAN's shift from spin–orbit coupling, which nothing else has, and a glass's lie in the tails of its bands. Against 10 measured activation energies of H₂'s reaction with dangling bonds and of the H's loss, with zero-point terms, HSE06 was 0.35 eV off on average (16% of their size). That missed our marks, but beat predicting no change between like cases. The others' mean misses were: HISS 0.36 eV (17%), r²SCAN 0.39 eV (18%). At the Si and Ge of a channel, its barriers counted from H₂ in the gas were on average 0.33 eV too low (21%), and its energies to free an H atom 0.48 eV too high (18%). Some of the measured barriers count from H₂ dissolved in the oxide, which could move that first error by 0.1 eV (6%) either way. Those are all in Si, SiGe, SiC or SiO₂, and no other material's, passivant's or step's energy was checked. r²SCAN's anharmonic X–H stretches were on average 2.6% from 12 measured ones, some of them on free surfaces. That failed our check, as it did no better between like cases than predicting no change. Against 10 measured levels of dangling bonds at Si and SiC under SiO₂, HSE06 was 0.58 eV off on average (28% of the gap). That failed our check, as it did no better between like cases than predicting no change. On Si its +1/0 levels were on average 0.31 eV too low (28%), and its 0/−1 levels 0.13 eV too high (12%). On SiC those of a C adatom over a second-layer C, which may not be the measured centre, were 2.01 eV too high (62%). On the hollow site, which was tried afterwards, its +1/0 level was 0.43 eV too low (13%), and its 0/−1 level 0.92 eV too high (28%). Against 46 measured levels of main-group defects in bulk crystals, placed in the middle of such stacks' channels, HSE06 gave a value for 43, and was 0.13 eV off on average (7% of the gap). That missed our marks, but beat predicting no change between like cases. Against 24 measured levels of transition metals placed likewise, HSE06 was 0.18 eV off on average (13% of the gap). That passed our check. Against 9 measured levels in insulators, which are less surely assigned, HSE06 gave a value for 7, and was 0.54 eV off on average (8% of the insulator's calculated gap), mostly too low. That missed our marks, but beat predicting no change between like cases. Against 36 measured valence offsets at insulators, HSE06 was 0.73 eV off on average (36% of their size), mostly too low. That missed our marks, but beat predicting no change between like cases. HSE06's isotropic hyperfine couplings were a median of 22% from 9 measured ones. That missed our marks, but beat predicting no change between like cases. For SiO₂ on the polar faces of GaN, the HSE06 barrier for holes from GaN into amorphous SiO₂, at its (0001) face, is 1.16 eV (53%) under the median of 4 laboratories' measurements, which span 1.4 eV. For SiO₂ on the polar faces of GaN, the HSE06 barrier for holes from GaN into amorphous SiO₂, at its (000-1) face, is 1.60 eV (60%) under the median of 2 laboratories' measurements, which span 1.1 eV. For SiO₂ on the polar faces of GaN, the HSE06 barrier for electrons from GaN into amorphous SiO₂, at its (0001) face, is 0.31 eV (11%) over one laboratory's measurement. For SiO₂ on the polar faces of GaN, the HSE06 barrier for electrons from GaN into amorphous SiO₂, at its (000-1) face, is 1.10 eV (52%) over one laboratory's measurement."], "members": [{"member": "Cl", "note": "In HSE06 these two charges are never the lowest together. The stack was built round an H atom at this site, so a larger passivant may have less room than one that was there as the insulator grew. In HSE06 the passivant isn't only a cap, as it also bonds to other atoms: in charge +2, N122; in charge +1, Ga136. Such a charge's energies aren't those of one bond. In HSE06's charge 0 the passivant has left the defect's own atoms, and bonds to Ga136 and Ga137. In HSE06's charge −1 the passivant has left the defect's own atoms, and bonds to Ga136 and Ga137. In HSE06's charge −2 the passivant has left the defect's own atoms, and bonds to Ga136. With the passivant: In HSE06's charge 0, −1 and −2 every held start rebonded, so that the defect left the site at which it was made, or spread into the glass. A level to a charge that stayed includes that rearrangement, which needn't be undone when the carrier returns.", "HSE06": -0.07, "HISS": 0.39, "TASK": -0.74, "r²SCAN": -0.51}, {"member": "Ge in place of the Ga", "HSE06": 1.75, "HISS": 2.23, "TASK": 1.26, "r²SCAN": 1.17}, {"member": "NH₂", "note": "In HSE06 these two charges are never the lowest together. The stack was built round an H atom at this site, so a larger passivant may have less room than one that was there as the insulator grew. In HSE06 the passivant isn't only a cap, as it also bonds to other atoms: in charge +2, N122; in charge +1 and 0, Ga136. Such a charge's energies aren't those of one bond.", "HSE06": 0.21, "HISS": 0.66, "TASK": -0.42, "r²SCAN": -0.24}, {"member": "O", "note": "In HSE06 these two charges are never the lowest together. The stack was built round an H atom at this site, so a larger passivant may have less room than one that was there as the insulator grew. In HSE06 the passivant isn't only a cap, as it also bonds to other atoms: in charge +1, N122; in charge 0, Ga136; in charge −1, Ga136 and Ga137. Such a charge's energies aren't those of one bond. With the passivant: In r²SCAN charge +1 lies 0.49 eV lower, by its relaxation alone, once the defect has moved to a site nearby, which isn't counted here.", "HSE06": 0.97, "HISS": 1.41, "TASK": 0.06, "r²SCAN": 0.22}, {"member": "OH", "note": "In HSE06 these two charges are never the lowest together. The stack was built round an H atom at this site, so a larger passivant may have less room than one that was there as the insulator grew. In HSE06 the passivant isn't only a cap, as it also bonds to other atoms: in charge +2, N122; in charge +1, Ga136; in charge 0, Ga136 and Ga137. Such a charge's energies aren't those of one bond.", "HSE06": -0.02, "HISS": 0.49, "TASK": -0.61, "r²SCAN": -0.49}, {"member": "SH", "note": "In HSE06 these two charges are never the lowest together. The stack was built round an H atom at this site, so a larger passivant may have less room than one that was there as the insulator grew. In HSE06 the passivant isn't only a cap, as it also bonds to other atoms: in charge +2, N122; in charge +1 and 0, Ga136. Such a charge's energies aren't those of one bond. With the passivant: In r²SCAN charge +1 lies 0.97 eV lower, by its relaxation alone, once the defect has moved to a site nearby, which isn't counted here. With the passivant: In r²SCAN charge 0 lies 0.15 eV lower, by its relaxation alone, once the defect has moved to a site nearby, which isn't counted here.", "HSE06": 0.21, "HISS": 0.45, "TASK": -0.64, "r²SCAN": -0.2}, {"member": "Si in place of the Ga", "HSE06": 2.72, "HISS": 3.3, "TASK": 2.49, "r²SCAN": 2.18}], "agreement": {"margin": 0.05, "HISS against HSE06": {"on_each_member's_sign": {"agree": 5, "disagree": 1, "too_close_to_tell": 1}, "on_each_pair's_order": {"agree": 18, "disagree": 0, "too_close_to_tell": 3}, "mean_difference": 0.451, "mean_absolute_difference_as_percent_of_the_mean_size": 53.1, "mean_absolute_difference_in_changes_between_members_as_percent_of_their_mean_size": 9.4}, "TASK against HSE06": {"on_each_member's_sign": {"agree": 4, "disagree": 2, "too_close_to_tell": 1}, "on_each_pair's_order": {"agree": 18, "disagree": 0, "too_close_to_tell": 3}, "mean_difference": -0.624, "mean_absolute_difference_as_percent_of_the_mean_size": 73.4, "mean_absolute_difference_in_changes_between_members_as_percent_of_their_mean_size": 22.4}, "r²SCAN against HSE06": {"on_each_member's_sign": {"agree": 4, "disagree": 2, "too_close_to_tell": 1}, "on_each_pair's_order": {"agree": 19, "disagree": 0, "too_close_to_tell": 2}, "mean_difference": -0.52, "mean_absolute_difference_as_percent_of_the_mean_size": 61.2, "mean_absolute_difference_in_changes_between_members_as_percent_of_their_mean_size": 11.0}}}, {"quantity": "the level 0/−1 with the passivant, in eV over the valence edge of GaN", "methods_and_checks": ["Plane-wave PAW DFT, with waves that fade out about a cutoff of 510 eV and end at 561, the one k-point (¼, ¼, ¼) and 0.01 eV of Gaussian smearing. The meta-GGA r²SCAN and the screened hybrid HSE06 each relaxed all the atoms, at a fixed lattice. The learned potential PET-MAD proposed the forms. Each defect is in its lowest held charge, and a group such as OH is whole unless a note says otherwise. A layer's band edges are calculated apart, in the same functional on a k-mesh, and lined up by the potential at its inner atoms. They are the bulk material's, and lack a thin layer's confinement, though a monolayer's are those of the lone sheet. A crystal's have r²SCAN's shift from spin–orbit coupling, which nothing else has, and a glass's lie in the tails of its bands. Against 10 measured activation energies of H₂'s reaction with dangling bonds and of the H's loss, with zero-point terms, HSE06 was 0.35 eV off on average (16% of their size). That missed our marks, but beat predicting no change between like cases. The others' mean misses were: HISS 0.36 eV (17%), r²SCAN 0.39 eV (18%). At the Si and Ge of a channel, its barriers counted from H₂ in the gas were on average 0.33 eV too low (21%), and its energies to free an H atom 0.48 eV too high (18%). Some of the measured barriers count from H₂ dissolved in the oxide, which could move that first error by 0.1 eV (6%) either way. Those are all in Si, SiGe, SiC or SiO₂, and no other material's, passivant's or step's energy was checked. r²SCAN's anharmonic X–H stretches were on average 2.6% from 12 measured ones, some of them on free surfaces. That failed our check, as it did no better between like cases than predicting no change. Against 10 measured levels of dangling bonds at Si and SiC under SiO₂, HSE06 was 0.58 eV off on average (28% of the gap). That failed our check, as it did no better between like cases than predicting no change. On Si its +1/0 levels were on average 0.31 eV too low (28%), and its 0/−1 levels 0.13 eV too high (12%). On SiC those of a C adatom over a second-layer C, which may not be the measured centre, were 2.01 eV too high (62%). On the hollow site, which was tried afterwards, its +1/0 level was 0.43 eV too low (13%), and its 0/−1 level 0.92 eV too high (28%). Against 46 measured levels of main-group defects in bulk crystals, placed in the middle of such stacks' channels, HSE06 gave a value for 43, and was 0.13 eV off on average (7% of the gap). That missed our marks, but beat predicting no change between like cases. Against 24 measured levels of transition metals placed likewise, HSE06 was 0.18 eV off on average (13% of the gap). That passed our check. Against 9 measured levels in insulators, which are less surely assigned, HSE06 gave a value for 7, and was 0.54 eV off on average (8% of the insulator's calculated gap), mostly too low. That missed our marks, but beat predicting no change between like cases. Against 36 measured valence offsets at insulators, HSE06 was 0.73 eV off on average (36% of their size), mostly too low. That missed our marks, but beat predicting no change between like cases. HSE06's isotropic hyperfine couplings were a median of 22% from 9 measured ones. That missed our marks, but beat predicting no change between like cases. For SiO₂ on the polar faces of GaN, the HSE06 barrier for holes from GaN into amorphous SiO₂, at its (0001) face, is 1.16 eV (53%) under the median of 4 laboratories' measurements, which span 1.4 eV. For SiO₂ on the polar faces of GaN, the HSE06 barrier for holes from GaN into amorphous SiO₂, at its (000-1) face, is 1.60 eV (60%) under the median of 2 laboratories' measurements, which span 1.1 eV. For SiO₂ on the polar faces of GaN, the HSE06 barrier for electrons from GaN into amorphous SiO₂, at its (0001) face, is 0.31 eV (11%) over one laboratory's measurement. For SiO₂ on the polar faces of GaN, the HSE06 barrier for electrons from GaN into amorphous SiO₂, at its (000-1) face, is 1.10 eV (52%) over one laboratory's measurement."], "members": [{"member": "Cl", "note": "The stack was built round an H atom at this site, so a larger passivant may have less room than one that was there as the insulator grew. In HSE06 the passivant isn't only a cap, as it also bonds to other atoms: in charge +2, N122; in charge +1, Ga136. Such a charge's energies aren't those of one bond. In HSE06's charge 0 the passivant has left the defect's own atoms, and bonds to Ga136 and Ga137. In HSE06's charge −1 the passivant has left the defect's own atoms, and bonds to Ga136 and Ga137. In HSE06's charge −2 the passivant has left the defect's own atoms, and bonds to Ga136. With the passivant: In HSE06's charge 0, −1 and −2 every held start rebonded, so that the defect left the site at which it was made, or spread into the glass. A level to a charge that stayed includes that rearrangement, which needn't be undone when the carrier returns.", "HSE06": 3.53, "HISS": 4.05, "TASK": 2.91, "r²SCAN": 2.82}, {"member": "O", "note": "In HSE06 these two charges are never the lowest together. The stack was built round an H atom at this site, so a larger passivant may have less room than one that was there as the insulator grew. In HSE06 the passivant isn't only a cap, as it also bonds to other atoms: in charge +1, N122; in charge 0, Ga136; in charge −1, Ga136 and Ga137. Such a charge's energies aren't those of one bond. With the passivant: In r²SCAN charge +1 lies 0.49 eV lower, by its relaxation alone, once the defect has moved to a site nearby, which isn't counted here.", "HSE06": 0.96, "HISS": 1.37, "TASK": 0.38, "r²SCAN": 0.44}], "agreement": {"margin": 0.05, "HISS against HSE06": {"on_each_member's_sign": {"agree": 2, "disagree": 0}, "on_each_pair's_order": {"agree": 1, "disagree": 0}, "mean_difference": 0.465, "mean_absolute_difference_as_percent_of_the_mean_size": 20.7, "mean_absolute_difference_in_changes_between_members_as_percent_of_their_mean_size": 4.3}, "TASK against HSE06": {"on_each_member's_sign": {"agree": 2, "disagree": 0}, "on_each_pair's_order": {"agree": 1, "disagree": 0}, "mean_difference": -0.6, "mean_absolute_difference_as_percent_of_the_mean_size": 26.7, "mean_absolute_difference_in_changes_between_members_as_percent_of_their_mean_size": 1.6}, "r²SCAN against HSE06": {"on_each_member's_sign": {"agree": 2, "disagree": 0}, "on_each_pair's_order": {"agree": 1, "disagree": 0}, "mean_difference": -0.615, "mean_absolute_difference_as_percent_of_the_mean_size": 27.4, "mean_absolute_difference_in_changes_between_members_as_percent_of_their_mean_size": 7.4}}}]}